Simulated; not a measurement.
{"formula": "BiCuOSe", "space_group": "P4/nmm", "property": "point defect", "of": {"defect": "N on Se's site"}, "method": {"name": "HSE06 supercell at one k-point, with the atoms held where r²SCAN left them after a search in PBEsol, and corrected for its size", "program": "VASP 6.6.1, with our DFT code for the band gap and the permittivities, and pydefect 0.10.1 for the correction"}, "notes": ["Charges from +1 to −1 were calculated, in a supercell of 64 atoms whose images lie 11.1 Å apart. There, at one mean-value k-point, away from Γ, VASP relaxed nine defect structures with PBEsol, and then, with r²SCAN, the best at each charge that the defect held. A relaxation stops, often at its first step in the second functional, once it is predicted to gain under 4 meV more in the first or 8 meV in the second, and that gain is counted. One that runs out of steps may have up to 50 meV left. The size correction (after Kumagai and Oba) uses a static permittivity of 40 to 136 by axis.", "Only the nearest neighbours are listed, so longer bonds may be left out.", "The remaining notes are on the crystal's structure and ground state.", "The ground state's two gaps alone don't show whether spin–orbit coupling has inverted the bands.", "r²SCAN puts Cu's and Ag's filled d levels too high, so such a compound's gap is typically 0.6 to 1.1 eV too narrow, and can close.", "With spin–orbit coupling a gap in r²SCAN is usually too narrow, unless the bands are inverted, so it needn't be nearer the real one than the gap without."], "structure": {"origin_choice": 2, "cell": {"a": 3.916, "c": 9.035}, "sites": [["Bi", "2c", 0.25, 0.25, 0.3612], ["Cu", "2a", 0.75, 0.25, 0], ["O", "2b", 0.75, 0.25, 0.5], ["Se", "2c", 0.25, 0.25, 0.8276]], "relaxed_in": "r²SCAN", "starting_structure": "a calculated one from the Materials Project"}, "values": {"host_band_gap_eV": 1.13}, "ground_state": {"method": "r²SCAN", "program": "our DFT code", "energy_above_hull_meV_per_atom": 0, "magnetic_order": "none"}, "notes_on_the_results": {"notes": ["VASP then ran HSE06 on two of the defect's structures and on the perfect cell, with the atoms held. Those are the states that were stable in r²SCAN or might become so, and the hybrid hasn't tested any other charge. The valence-band top is the perfect cell's highest level, moved by r²SCAN's step from its k-point to the true top, and the gap of 1.1 eV is HSE06's by our DFT code. These values leave out spin–orbit coupling, which narrows the ground state's gap by 0.35 eV.", "As the Fermi level rises through the gap, the defect's charge goes from 0 to −1. (0/−1) lies 0.07 eV above the valence-band top and 1.06 eV below the conduction-band bottom. No positive state was found to be stable in the gap.", "Counting from the valence-band top, the study from r²SCAN's energies, in the same gap, has (0/−1) at 0.37 eV.", "At a charge of −1, it has 2 Cu at 1.87 to 2.07 Å and 2 Bi at 2.25 to 2.31 Å, where Se had 4 Cu at 2.50 Å (of which 2 Cu are now 3.10 to 3.91 Å away), and lies 0.7 Å off the site, and one Cu atom has moved 1.4 Å towards the defect's site. At a charge of 0, with one unpaired electron and 47% of the atoms' spin on one N, it has 4 Cu at 1.84 to 1.91 Å, where Se had 4 Cu at 2.50 Å, and lies 0.8 Å off the site, and 2 Cu atoms have moved 0.8 Å towards the defect's site."], "on_the_method": {"known_error": "Only two deep acceptors' levels were checked, which were 0.06 and 0.13 eV deeper than measured."}}, "run_times": {"this_property": ["Our DFT code, r²SCAN single point (8 atoms, 64 k-points): 7 s on 4 vCPUs (Intel Xeon).", "Our DFT code, r²SCAN single point (8 atoms, 256 k-points): 6 s on 4 vCPUs (Intel Xeon).", "Our DFT code, HSE06 single point with band energies (8 atoms, 147 k-points, bands at 6 k-points): 1.7 min on 16 vCPUs (Intel Xeon).", "Our DFT code, r²SCAN single point with band energies (8 atoms, 128 k-points, bands at 4 k-points): 8 s on 4 vCPUs (Intel Xeon).", "Our DFT code, r²SCAN DFPT Γ-point phonons, permittivity and Born charges with their ground state (8 atoms, 256 k-points, 1,014-point k-mesh for the density and further k-points of its own for the field's response): 2.1 min on 4 vCPUs (AMD EPYC 9R45).", "Our DFT code, r²SCAN DFPT Γ-point phonons with their ground state (8 atoms, 1,152 k-points): 6 s on one H100 GPU.", "pydefect, finite-size charge corrections, 8 runs: 1 to 4 s each on 4 vCPUs (AMD EPYC), summing to 20 s.", "Its runs, timed or not, include those on the perfect crystal, and the semilocal search for the defect's structures."]}}